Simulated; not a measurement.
{"formula": "Ba3MgRh2O9", "space_group": "P-3m1", "property": "relaxed structure and formation energy", "method": {"name": "r²SCAN", "program": "dft", "known_error": "On oxides and halides in our tests, it missed measured formation enthalpies by 0.07 eV per atom and volumes by 1% on average. Its competing phases and elements may have used any of our builds. Put on one zero, their energies agreed within 0.13 meV per atom in nine of ten, but about one magnetic run in fifty ended in another state."}, "notes": ["A learned potential took the relaxation's first steps, and DFT finished it. No distortion of lower symmetry was looked for, except any that an order of spins or orbitals brings, so the crystal may be unstable against one.", "The hull is built from a list of measured and predicted phases of these elements, in the same method. Most of those were relaxed by a learned potential and then loosely by DFT, which in a few left the potential's cell as it was.", "In our tests the cohesive energies of 22 transition metals missed by 0.4 eV per atom on average, and a compound carries its elements' errors in proportion.", "The states at the Fermi level are averaged over about 0.1 eV.", "A label such as Ba1 counts that element's sites, in the structure's order.", "The formation energy is relative to bcc Ba, hcp Mg, fcc Rh and O₂ molecules.", "Without a U, r²SCAN can turn an insulating oxide or halide with moments into a metal.", "The calculation leaves out spin–orbit coupling, which is strong on Rh, and can change or remove the moments, and with them the order and any gap.", "r²SCAN can give a metal moments that are too large, or that the real one lacks, and can choose the wrong order."], "caution": "Some of these results are doubtful; see the notes after them.", "structure": {"cell": {"a": 5.686, "c": 6.979}, "sites": [["Ba", "1a", 0, 0, 0], ["Ba", "2d", "1/3", "2/3", 0.3353], ["Mg", "1b", 0, 0, 0.5], ["Rh", "2d", "1/3", "2/3", 0.8313], ["O", "3e", 0.5, 0, 0], ["O", "6i", 0.1727, 0.8273, 0.6744]], "relaxed_in": "r²SCAN", "before_relaxation": {"source": "a calculated one from the Alexandria database", "space_group": "P-3m1", "cell": {"a": 5.769, "c": 7.08}, "sites": [["Ba", "1a", 0, 0, 0], ["Ba", "2d", "1/3", "2/3", 0.3343], ["Mg", "1b", 0, 0, 0.5], ["Rh", "2d", "1/3", "2/3", 0.8302], ["O", "3e", 0.5, 0, 0], ["O", "6i", 0.172, 0.828, 0.6735]]}}, "values": {"formation_energy_eV_per_atom": -2.078, "energy_above_hull_meV_per_atom": 30, "cohesive_energy_eV_per_atom": 5.03, "band_gap_eV": 0.0, "states_at_fermi_level_per_eV_per_atom": 0.24, "unenhanced_sommerfeld_coefficient_mJ_per_K2_per_mol_of_atoms": 0.56, "density_g_per_cm3": 6.68, "volume_Å3_per_atom": 13.03, "magnetic_order": "antiferromagnetic", "kind_of_order_is_decided_in_this_method": false, "net_moment_μB_per_formula_unit": 0.0, "dimensions_of_bonding": 3, "is_polar": false, "nearest_neighbours_Å": {"Rh–O": 1.92, "Mg–O": 2.09, "Ba–O": 2.84}, "neighbours": {"Ba1": "12 O at 2.84 Å [BaO₁₂ cuboctahedron]", "Ba2": "12 O (6 at 2.84, 3 at 2.85 and 3 at 2.86 Å) [BaO₁₂ cuboctahedron]", "Mg": "6 O at 2.09 Å [MgO₆ octahedron]", "Rh": "6 O (3 at 1.92 and 3 at 2.02 Å) [RhO₆ octahedron]", "O1": "2 Rh at 2.02 Å (180° apart) and 4 Ba (2 at 2.84 and 2 at 2.86 Å)", "O2": "1 Rh at 1.92 Å, 1 Mg at 2.09 Å and 4 Ba (3 at 2.84 and 1 at 2.85 Å)"}, "shortest_distances_of_other_pairs_Å": {"Ba–Rh": 3.46, "Ba–Mg": 3.48}, "lowest_mixture_of_other_formulas": [{"formula": "Ba2MgRhO6", "space_group": "Fm-3m", "share_of_atoms": 0.667, "formation_energy_eV_per_atom": -2.192, "structure_is_from": "Alexandria"}, {"formula": "BaRhO3", "space_group": "Pnma", "share_of_atoms": 0.333, "formation_energy_eV_per_atom": -1.864, "structure_is_from": "our own calculations"}], "energy_above_that_mixture_meV_per_atom": 5}, "notes_on_the_results": {"notes": ["Through its 12 O, Ba1 shares faces with 6 Ba, 2 Mg and 6 Rh, and corners with 12 Ba. Through its 12 O, Ba2 shares faces with 6 Ba, 3 Mg and 5 Rh, and corners with 12 Ba. Through its 6 O, Mg shares faces with 8 Ba, and corners with 6 Rh. Through its 6 O, Rh shares faces with 8 Ba, and corners with 3 Mg and 3 Rh (Rh–O–Rh 180°).", "The crystal lies 30 meV per atom above another structure of this formula, one built by analogy with a form of Ba₃MgRu₂O₉, in space group P6_3/mmc. That structure has a formation energy of −2.107 eV per atom and 13.6 Å³ per atom, and is listed with 30 atoms in its primitive cell. On its own mesh of k-points, that structure's gap is zero in r²SCAN (a full calculation may find another magnetic order, and a gap that differs by about 1 eV).", "The magnetic order is undecided, since the lowest states are too close to rank with confidence.", "The Rh ions lie on a symmetry axis and, by a rough count from the net moment, may have their d level partly filled, and no run started from a Jahn–Teller distortion that alternates from ion to ion. So r²SCAN could have missed a gap that needs such a distortion, or an order of the orbitals or charges."]}, "run_times": {"relaxation_and_ground_state": ["The learned potential PET-MAD, first guess at the structure, which DFT may not use (15 atoms): 15 s on 4 vCPUs (AMD EPYC).", "r²SCAN single point, 4 runs (15 atoms): from 10 s (144 k-points, light settings) to 27 s (144 k-points, spin-polarised, light settings) on 4 vCPUs (Intel Xeon), summing to 67 s.", "r²SCAN single point, 12 runs (spin-polarised): from 10 s (30 atoms, 72 k-points, light settings) to 1.7 min (60 atoms, 96 k-points, light settings) on 16 vCPUs, summing to 5.7 min.", "r²SCAN relaxation, 2 runs (spin-polarised, 5 steps): 14 s (15 atoms, 243 k-points) and 69 s (60 atoms, 54 k-points) on 16 vCPUs (Intel Xeon).", "r²SCAN single point with band energies (30 atoms, 288 k-points, bands at 69 k-points, spin-polarised): 30 s on 16 vCPUs (AMD EPYC).", "Together these used 2.1 vCPU-hours."]}}